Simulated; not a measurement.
{"material": "amorphous SiO₂/largely crystalline HfO₂ with an oxide layer of 75% Ca and 25% Zr", "family": "dipole layers between amorphous silica and largely crystalline hafnia", "design": {"dopant": "Ca", "codopant": "Zr", "share": 25}, "added_cations_1e14_per_cm2": {"Ca": 5.44, "Zr": 1.81}, "method": "Learned potentials made this structure. NEP89 quenched the two films, and PET-MAD relaxed them, and then, with every mass set to 25 u, melted the middle of the stack at 5000 K, held it at 3200 K for 4.5 ps, cooled it to 1400 K in 9 ps and then to 100 K, and relaxed it. r²SCAN at 500 eV (PAW, Γ point, dipole correction) then relaxed it for up to 12 steps, towards 0.12 eV/Å. Atoms tagged 0 stayed where the potentials put them, and those tagged 2 moved as one body. The undoped stacks' and crystalline oxides' values were calculated beforehand in the DFT code, with the same PAW files. A threshold shift is the vacuum step of a blank, which is the same stack with a layer of HfO₂, less this stack's.", "check_against_measurements": "This method missed its check: for six elements, differences between mean shifts were 0.32 V off, where 0.25 was allowed and predicting no change gives 0.44. That supports a large change's direction, and not its size. The other quantities are unchecked. No measured shift was compared for Ca. No measured shift was compared for Zr.", "limits": "There is no silicon channel, gate metal or fixed charge, and the layer was put at the interface by hand. The potentials have no explicit long-range electrostatics. PET-MAD's energies favour large dipoles more than r²SCAN's do, so it probably exaggerates differences between layers. The slab's free faces can set its gap. The melt's height is fixed by an assumed volume for each oxide, which the added thickness mostly repeats.", "note": "This is one small glass. Its step scatters from glass to glass by 0.6 to 1.2 V, depending on the layer, so only the mean of many is a prediction. A state's shares are as the DFT code divides it among the atoms, and another division would give other shares.", "zero_of_the_shifts": "The blank only adds HfO₂ to HfO₂, which should shift nothing, yet its vacuum step lies 0.26 ± 0.05 V from that of the stack with no layer, for an unknown cause. So the zero of these shifts is unsure by about that much, and those from the blank were mostly more negative than the measured ones.", "threshold_shift_of_all_cells_V": {"mean": -0.646, "standard_error": 0.07, "cells": 127, "mean_from_the_stack_with_no_layer": -0.382}, "r2SCAN": {"vacuum_step_hafnia_less_silica_eV": -1.083, "slab_gap_eV": 4.147, "highest_filled_state_shares": {"O": 0.96, "Si": 0.03, "Hf": 0.0, "Zr": 0.0, "Ca": 0.0}, "lowest_empty_state_shares": {"O": 0.4, "Si": 0.0, "Hf": 0.59, "Zr": 0.0, "Ca": 0.0}, "threshold_shift_V": -0.442, "largest_force_left_eV_per_angstrom": 0.049, "dopants": {"Ca": {"effective_coordination_number": 4.94, "oxygen_bond_angstrom": 2.383, "share_of_its_oxygens_on_Si": 0.6, "share_of_its_oxygens_on_Hf": 0.36}, "Zr": {"effective_coordination_number": 4.49, "oxygen_bond_angstrom": 2.045, "share_of_its_oxygens_on_Si": 0.64, "share_of_its_oxygens_on_Hf": 0.18}}, "Si_O_Si_bridges": 44, "oxygens_on_one_Si": 10, "O_O_bonds": 0}, "structure_from_the_learned_potentials": {"cell_angstrom": [10.5, 10.5, 29.0], "elements": "O Si Si O O O Si O O O O Si O Si Si O Si Si O O O Si Si O O O O O O O O O Si O O O Si Si O O O Si O O O O Si O Si O Si O O O O Si O O Si Si O O Si Si O O Si O Si O O O Hf O O Hf O O Hf O O O Hf Hf Hf O O Hf O O Hf O O Hf O O O Hf O O O O O O Hf Hf O O O O O O O O O O O Hf Hf O O O O O O Hf Hf O O Hf O O Hf Hf Hf O O O O Hf O Hf Hf Hf O Zr Ca Zr Ca Ca Ca O O Ca O O O O O O Ca O", "tags": "110111100111101011111011101101111001010000000011000001100111110010010000122122112221122122111222111111122111211212221221112122122211222221111221111111111111111111", "positions_angstrom": [[1.444, 2.476, 9.729], [1.34, 7.993, 9.577], [0.545, 3.571, 8.99], [9.275, 3.552, 13.858], [10.462, 4.495, 10.19], [8.313, 2.388, 11.726], [6.815, 2.865, 11.25], [4.433, 6.752, 5.403], [5.133, 9.379, 5.899], [8.824, 9.505, 11.697], [4.853, 5.531, 9.687], [9.957, 5.879, 10.868], [9.26, 0.76, 13.591], [8.955, 9.348, 7.039], [5.112, 10.034, 16.17], [5.259, 4.156, 5.459], [10.268, 7.545, 14.956], [9.8, 9.77, 12.959], [3.623, 9.306, 12.684], [6.203, 1.705, 10.276], [9.191, 5.62, 12.264], [8.358, 6.497, 8.293], [3.38, 9.968, 11.234], [5.898, 3.281, 12.487], [0.514, 2.238, 12.318], [4.256, 7.725, 7.84], [8.853, 6.476, 9.83], [0.768, 6.854, 11.13], [6.817, 6.023, 8.216], [6.099, 9.81, 14.87], [0.886, 9.692, 12.891], [3.903, 0.604, 16.07], [6.063, 0.248, 9.571], [9.848, 2.943, 8.015], [9.446, 10.3, 8.253], [6.005, 0.098, 17.495], [4.066, 5.213, 5.837], [1.054, 1.476, 10.942], [5.896, 3.523, 7.869], [5.955, 1.586, 5.944], [10.474, 4.151, 5.726], [6.244, 3.152, 6.323], [1.408, 8.662, 8.076], [2.59, 8.597, 5.836], [10.284, 9.016, 6.114], [8.441, 7.936, 7.613], [8.796, 5.132, 13.782], [10.296, 0.616, 10.48], [6.064, 0.06, 6.557], [7.864, 3.404, 6.136], [1.165, 8.214, 6.543], [2.559, 4.74, 5.389], [1.379, 4.453, 7.892], [7.471, 9.976, 9.794], [2.54, 0.858, 11.299], [1.242, 4.994, 6.341], [0.971, 6.608, 6.372], [2.433, 6.668, 9.317], [9.45, 2.267, 12.892], [9.3, 9.898, 9.912], [4.873, 10.064, 10.546], [6.929, 4.176, 10.234], [9.262, 3.897, 6.801], [3.867, 6.323, 8.63], [2.397, 8.842, 10.566], [5.434, 0.229, 8.057], [4.122, 8.143, 6.242], [10.323, 8.604, 9.885], [6.134, 4.733, 8.93], [9.126, 5.378, 7.443], [7.634, 10.082, 6.4], [3.843, 5.244, 7.436], [3.557, 2.622, 17.234], [5.61, 7.556, 21.794], [5.608, 10.279, 21.601], [0.32, 2.492, 17.48], [9.109, 7.555, 21.793], [7.361, 5.069, 23.556], [0.165, 7.472, 18.324], [7.26, 3.528, 19.525], [9.112, 10.278, 21.601], [0.359, 2.628, 23.606], [9.109, 3.776, 23.182], [9.042, 4.637, 19.453], [7.385, 2.146, 17.806], [3.858, 5.07, 23.556], [9.107, 2.304, 21.793], [4.079, 7.428, 18.272], [3.858, 7.878, 23.608], [7.359, 2.628, 23.611], [9.297, 10.329, 19.464], [0.392, 3.742, 19.424], [0.681, 9.229, 19.109], [9.111, 9.025, 23.184], [0.36, 7.877, 23.607], [0.36, 10.32, 23.558], [9.666, 6.042, 14.814], [2.031, 4.925, 19.311], [5.606, 5.996, 17.91], [3.556, 9.22, 18.974], [7.353, 6.039, 19.963], [8.781, 8.515, 18.859], [4.628, 8.437, 16.437], [0.358, 5.07, 23.556], [2.11, 3.775, 23.182], [7.391, 7.189, 18.212], [3.892, 6.221, 19.937], [7.444, 7.697, 16.298], [7.359, 10.318, 23.558], [3.973, 0.998, 19.973], [5.526, 3.101, 17.627], [9.111, 5.029, 21.598], [3.687, 3.743, 19.211], [2.11, 10.278, 21.601], [5.61, 5.03, 21.6], [5.61, 2.304, 21.795], [7.337, 0.706, 19.77], [5.61, 3.776, 23.183], [7.359, 6.44, 22.082], [0.388, 6.26, 19.971], [9.143, 6.064, 18.026], [0.333, 1.056, 20.014], [2.11, 2.304, 21.793], [8.987, 3.409, 17.715], [3.859, 2.628, 23.608], [3.859, 1.189, 22.084], [5.538, 4.616, 19.41], [7.36, 7.877, 23.61], [2.108, 5.029, 21.599], [2.11, 9.025, 23.183], [1.908, 3.959, 17.343], [10.417, 8.09, 16.441], [0.358, 6.44, 22.081], [5.61, 9.026, 23.184], [0.358, 1.189, 22.083], [2.109, 7.556, 21.791], [3.859, 10.319, 23.559], [2.052, 1.38, 17.976], [3.536, 3.112, 15.318], [2.139, 0.101, 19.49], [9.345, 8.708, 14.17], [7.358, 1.19, 22.084], [3.859, 6.44, 22.082], [5.488, 10.208, 19.469], [1.269, 7.331, 14.353], [6.002, 7.204, 14.99], [8.27, 10.378, 15.722], [2.128, 7.731, 12.584], [6.408, 9.518, 12.51], [2.658, 5.241, 15.004], [5.312, 5.563, 12.27], [3.189, 6.169, 12.807], [9.177, 0.819, 17.735], [2.222, 1.184, 14.47], [6.1, 7.514, 13.056], [2.14, 6.658, 17.981], [7.254, 5.307, 14.171], [0.603, 2.003, 15.67], [7.327, 1.962, 15.883], [5.901, 8.314, 19.086], [5.917, 3.505, 14.922], [4.802, 5.68, 15.083]]}, "structure_after_r2SCAN": {"cell_angstrom": [10.5, 10.5, 29.0], "elements": "O Si Si O O O Si O O O O Si O Si Si O Si Si O O O Si Si O O O O O O O O O Si O O O Si Si O O O Si O O O O Si O Si O Si O O O O Si O O Si Si O O Si Si O O Si O Si O O O Hf O O Hf O O Hf O O O Hf Hf Hf O O Hf O O Hf O O Hf O O O Hf O O O O O O Hf Hf O O O O O O O O O O O Hf Hf O O O O O O Hf Hf O O Hf O O Hf Hf Hf O O O O Hf O Hf Hf Hf O Zr Ca Zr Ca Ca Ca O O Ca O O O O O O Ca O", "tags": "110111100111101011111011101101111001010000000011000001100111110010010000122122112221122122111222111111122111211212221221112122122211222221111221111111111111111111", "positions_angstrom": [[1.468, 2.456, 9.68], [1.342, 7.959, 9.554], [0.545, 3.571, 8.99], [9.341, 3.407, 13.819], [10.479, 4.47, 10.193], [8.42, 2.328, 11.638], [6.917, 2.791, 11.188], [4.433, 6.752, 5.403], [5.133, 9.379, 5.899], [8.895, 9.417, 11.582], [4.852, 5.522, 9.675], [9.957, 5.85, 10.853], [9.328, 0.61, 13.463], [8.955, 9.348, 7.039], [5.225, 9.693, 15.827], [5.259, 4.156, 5.459], [10.387, 7.394, 14.778], [9.898, 9.664, 12.83], [3.667, 9.243, 12.622], [6.297, 1.67, 10.188], [9.214, 5.527, 12.239], [8.358, 6.497, 8.293], [3.42, 9.916, 11.178], [5.987, 3.121, 12.433], [0.576, 2.171, 12.251], [4.256, 7.725, 7.84], [8.842, 6.444, 9.831], [0.758, 6.835, 11.095], [6.817, 6.023, 8.216], [6.196, 9.458, 14.53], [0.982, 9.613, 12.794], [4.044, 0.285, 15.752], [6.099, 0.211, 9.542], [9.848, 2.943, 8.015], [9.446, 10.3, 8.253], [6.164, -0.298, 17.135], [4.066, 5.213, 5.837], [1.107, 1.434, 10.877], [5.896, 3.523, 7.869], [5.955, 1.586, 5.944], [10.474, 4.151, 5.726], [6.244, 3.152, 6.323], [1.408, 8.662, 8.076], [2.59, 8.597, 5.836], [10.284, 9.016, 6.114], [8.441, 7.936, 7.613], [8.899, 4.984, 13.746], [10.38, 0.531, 10.435], [6.064, 0.06, 6.557], [7.864, 3.404, 6.136], [1.165, 8.214, 6.543], [2.559, 4.74, 5.389], [1.379, 4.453, 7.892], [7.472, 9.885, 9.77], [2.6, 0.821, 11.254], [1.242, 4.994, 6.341], [0.971, 6.608, 6.372], [2.426, 6.64, 9.298], [9.524, 2.135, 12.841], [9.334, 9.841, 9.883], [4.914, 10.024, 10.507], [6.935, 4.152, 10.223], [9.262, 3.897, 6.801], [3.867, 6.323, 8.63], [2.43, 8.811, 10.503], [5.434, 0.229, 8.057], [4.122, 8.143, 6.242], [10.312, 8.524, 9.802], [6.134, 4.733, 8.93], [9.126, 5.378, 7.443], [7.634, 10.082, 6.4], [3.843, 5.244, 7.436], [3.7, 2.231, 16.888], [5.775, 7.094, 21.404], [5.774, 9.818, 21.21], [0.455, 2.077, 17.119], [9.275, 7.094, 21.402], [7.527, 4.608, 23.165], [0.32, 7.089, 17.994], [7.421, 3.124, 19.158], [9.277, 9.817, 21.21], [0.524, 2.167, 23.215], [9.275, 3.315, 22.792], [9.202, 4.24, 19.056], [7.546, 1.763, 17.458], [4.024, 4.608, 23.165], [9.273, 1.843, 21.402], [4.226, 7.028, 17.881], [4.024, 7.416, 23.217], [7.524, 2.166, 23.22], [9.456, 9.919, 19.104], [0.542, 3.328, 19.038], [0.826, 8.806, 18.829], [9.276, 8.564, 22.794], [0.525, 7.416, 23.216], [0.526, 9.859, 23.167], [9.846, 5.866, 14.726], [2.184, 4.509, 18.916], [5.776, 5.611, 17.485], [3.703, 8.811, 18.582], [7.503, 5.615, 19.569], [8.921, 8.098, 18.573], [4.721, 8.11, 16.085], [0.524, 4.609, 23.165], [2.276, 3.314, 22.791], [7.552, 6.81, 17.852], [4.046, 5.801, 19.526], [7.562, 7.524, 16.004], [7.525, 9.857, 23.167], [4.134, 0.576, 19.582], [5.685, 2.758, 17.269], [9.277, 4.568, 21.207], [3.838, 3.329, 18.842], [2.276, 9.817, 21.21], [5.776, 4.568, 21.209], [5.776, 1.843, 21.404], [7.491, 0.284, 19.402], [5.776, 3.315, 22.792], [7.524, 5.979, 21.691], [0.542, 5.824, 19.587], [9.302, 5.692, 17.632], [0.493, 0.648, 19.626], [2.276, 1.842, 21.402], [9.134, 3.037, 17.324], [4.025, 2.167, 23.218], [4.025, 0.728, 21.693], [5.7, 4.214, 19.002], [7.526, 7.416, 23.219], [2.274, 4.568, 21.208], [2.275, 8.564, 22.792], [2.056, 3.581, 16.988], [10.479, 8.008, 16.236], [0.524, 5.978, 21.691], [5.776, 8.564, 22.794], [0.524, 0.728, 21.692], [2.274, 7.094, 21.4], [4.025, 9.858, 23.168], [2.189, 0.976, 17.61], [3.713, 2.819, 15.018], [2.296, -0.311, 19.11], [9.448, 8.481, 13.922], [7.524, 0.728, 21.693], [4.024, 5.979, 21.691], [5.642, 9.78, 19.101], [1.401, 7.201, 14.233], [6.112, 6.932, 14.688], [8.301, 9.897, 15.53], [2.23, 7.61, 12.483], [6.55, 9.237, 12.237], [2.7, 4.897, 14.832], [5.208, 5.293, 12.147], [3.141, 5.972, 12.566], [9.334, 0.441, 17.382], [2.397, 0.84, 14.103], [6.135, 7.226, 12.75], [2.271, 6.267, 17.565], [7.377, 5.166, 14.186], [0.791, 1.682, 15.308], [7.431, 1.583, 15.557], [6.028, 7.889, 18.723], [6.048, 3.276, 14.773], [4.815, 5.469, 14.706]]}, "run_times": ["melt and quench of 2 cells with the learned potential PET-MAD, 64 runs (162 atoms): 1,955 to 5,903 s each on 4 vCPUs (AMD EPYC, Intel Xeon).", "r²SCAN relaxation, 127 runs (162 atoms): 81 to 926 s each on 16 vCPUs (AMD EPYC, Intel Xeon).", "HSE06 single point, 4 runs (162 atoms): 489 to 983 s each on 16 vCPUs (AMD EPYC, Intel Xeon)."]}